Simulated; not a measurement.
{"material": "amorphous SiO₂/largely crystalline HfO₂ with an oxide layer of 50% Dy and 50% Ra, at 3.6×10¹⁴ cations/cm²", "family": "thinner and thicker dipole layers between amorphous silica and largely crystalline hafnia", "design": {"dopant": "Ra", "codopant": "Dy", "share": 50, "cations": 4}, "added_cations_1e14_per_cm2": {"Dy": 1.81, "Ra": 1.81}, "method": "Learned potentials made this structure. NEP89 quenched the two films, and PET-MAD relaxed them, and then, with every mass set to 25 u, melted the middle of the stack at 5000 K, held it at 3200 K for 4.5 ps, cooled it to 1400 K in 9 ps and then to 100 K, and relaxed it. r²SCAN in our DFT code at 500 eV (PAW, Γ point, dipole correction) then relaxed it for up to 12 steps, towards 0.12 eV/Å. Atoms tagged 0 stayed where the potentials put them, and those tagged 2 moved as one body. The undoped stacks' and crystalline oxides' values were calculated beforehand in our DFT code, with the same PAW files. A threshold shift is the vacuum step of a blank, which is the same stack with a layer of HfO₂, less this stack's. The learned potential is poor for open 4f shells, so it melted Y in place of Dy, and only the DFT relaxation tells the two apart. There Dy is trivalent, with its 4f electrons held in the core, so their levels are left out of the gap. The blank's layer has as many cations as this one. What HSE06 adds to the blank is taken from a blank with eight. No cell was tested for whether bonds still join the silica to the hafnia.", "check_against_measurements": "At this dose the method failed its check. With La, Al and Y, mean shifts from the blank were 0.165 V off, where predicting no shift gives 0.166, though the three came out in the measured order. From the stack with no layer, which wasn't the check's zero, they were 0.05 V off. The measured values were interpolated or scaled from other doses, and the other elements and quantities are unchecked at this one. Measured with Dy alone, in other stacks: about −0.25 V from a 1 nm cap, of which an unknown share reached the interface (Van Elshocht et al., Journal of Vacuum Science and Technology B 27, 209, 2009). No measured shift was compared for Ra.", "limits": "There is no silicon channel, gate metal or fixed charge, and the layer was put at the interface by hand. The potentials have no explicit long-range electrostatics. PET-MAD's energies favour large dipoles more than r²SCAN's do, so it probably exaggerates differences between layers. The slab's free faces can set its gap. The melt's height is fixed by an assumed volume for each oxide, which the added thickness mostly repeats.", "note": "This is one small glass. Its step scatters from glass to glass by 0.6 to 1.2 V, depending on the layer, so only the mean of many is a prediction. A state's shares are as our DFT code divides it among the atoms, and another division would give other shares.", "caution": "Some of these results are doubtful; see the notes after them.", "zero_of_the_shifts": "The blank only adds HfO₂ to HfO₂, which should shift nothing, yet its vacuum step lies 0.21 ± 0.05 V from that of the stack with no layer, for an unknown cause. So the zero of these shifts is unsure by about that much, and those from the blank were mostly more negative than the measured ones.", "threshold_shift_of_all_cells_V": {"mean": -0.518, "standard_error": 0.079, "cells": 128, "mean_from_the_stack_with_no_layer": -0.305}, "r2SCAN": {"vacuum_step_hafnia_less_silica_eV": -0.238, "slab_gap_eV": 4.117, "highest_filled_state_shares": {"O": 0.93, "Si": 0.0, "Hf": 0.06, "Dy": 0.0, "Ra": 0.01}, "lowest_empty_state_shares": {"O": 0.57, "Si": 0.12, "Hf": 0.29, "Dy": 0.01, "Ra": 0.01}, "threshold_shift_V": -1.637, "largest_force_left_eV_per_angstrom": 0.087, "dopants": {"Dy": {"effective_coordination_number": 4.85, "oxygen_bond_angstrom": 2.227, "share_of_its_oxygens_on_Si": 0.92, "share_of_its_oxygens_on_Hf": 0.25}, "Ra": {"effective_coordination_number": 5.47, "oxygen_bond_angstrom": 2.796, "share_of_its_oxygens_on_Si": 0.08, "share_of_its_oxygens_on_Hf": 1.0}}, "Si_O_Si_bridges": 41, "oxygens_on_one_Si": 14, "O_O_bonds": 0}, "structure_from_the_learned_potentials": {"cell_angstrom": [10.5, 10.5, 28.0], "elements": "O Si Si Si O O O Si O O O Si Si O Si O Si Si Si O Si O O Si O O O Si Si O O O O O Si O O Si O O Si O O O O Si O O Si O O O O Si O Si O O O Si Si O O Si O O O O O O O O Hf O O Hf O O O O Hf O O Hf Hf O Hf O O O Hf O Hf O O O O O Hf O Hf O O O Hf O O Hf O O Hf Hf O O Hf O O O O Hf Hf O O O O Hf O Hf O O Hf O O O Hf O O O Hf O Hf O O Hf Dy O Dy Ra O O Ra O O", "tags": "111000111110010001101110010110011100010110000011001010110000011100100001212122111212211222111112212121112212111121222211221111222212112222221121111111111", "positions_angstrom": [[9.601, 6.691, 12.062], [3.506, 5.467, 10.595], [6.589, 7.11, 9.047], [1.159, 3.825, 5.888], [6.919, 7.622, 5.904], [6.469, 1.469, 6.126], [9.763, 4.396, 9.835], [8.147, 4.406, 10.291], [9.823, 1.473, 12.622], [7.765, 0.73, 11.126], [1.883, 7.678, 12.629], [8.874, 3.632, 6.214], [10.361, 4.846, 8.389], [2.334, 8.546, 15.324], [3.841, 4.795, 5.692], [1.033, 4.197, 7.475], [7.846, 0.888, 6.803], [7.13, 1.339, 9.763], [4.776, 9.763, 9.781], [4.77, 3.497, 5.293], [9.009, 5.432, 12.994], [9.493, 9.382, 11.886], [0.463, 2.47, 14.868], [8.081, 8.376, 6.788], [1.217, 0.791, 8.125], [4.807, 9.958, 14.658], [1.856, 8.238, 7.306], [1.29, 7.371, 15.211], [0.713, 10.408, 9.379], [8.982, 2.022, 6.507], [10.392, 9.069, 8.758], [3.946, 4.12, 9.761], [5.697, 8.36, 9.769], [3.068, 5.13, 12.175], [2.26, 1.358, 7.022], [3.602, 4.779, 7.291], [3.718, 9.927, 8.516], [9.329, 0.454, 11.474], [2.317, 4.683, 5.1], [7.393, 2.988, 9.857], [5.094, 7.778, 11.647], [7.567, 8.204, 8.347], [1.594, 2.268, 5.874], [10.159, 4.002, 5.262], [4.715, 6.122, 5.371], [6.066, 3.047, 6.176], [4.877, 6.37, 10.81], [5.595, 0.679, 9.813], [0.318, 7.854, 7.782], [0.245, 6.421, 8.555], [10.298, 7.892, 14.747], [8.157, 9.908, 6.247], [4.247, 9.243, 11.317], [4.162, 3.597, 8.234], [10.109, 0.828, 10.105], [2.852, 6.461, 13.068], [7.372, 3.883, 5.652], [3.384, 2.216, 7.835], [7.768, 0.681, 8.388], [3.17, 9.232, 7.139], [5.41, 7.195, 6.38], [2.325, 6.373, 10.057], [7.39, 5.826, 9.73], [0.354, 1.161, 13.843], [5.585, 6.609, 7.896], [2.811, 0.039, 6.246], [1.658, 9.678, 10.426], [9.612, 7.793, 6.661], [8.996, 4.578, 7.536], [4.389, 8.449, 6.448], [5.712, 3.369, 7.748], [2.145, 6.038, 14.504], [4.227, 0.032, 22.471], [1.45, 8.767, 19.205], [5.699, 0.033, 21.086], [0.483, 0.096, 18.882], [2.934, 8.79, 22.844], [8.219, 7.032, 20.892], [2.302, 3.842, 16.695], [6.926, 8.771, 19.263], [9.142, 8.954, 16.039], [8.222, 3.532, 20.893], [9.412, 9.139, 18.252], [4.227, 3.533, 22.474], [6.811, 5.286, 21.378], [3.455, 7.093, 17.748], [0.739, 4.381, 15.652], [5.694, 7.034, 21.084], [0.128, 1.782, 22.894], [0.127, 8.784, 22.897], [9.934, 1.59, 16.497], [9.741, 5.813, 18.665], [8.74, 4.025, 18.742], [6.796, 1.736, 19.254], [1.836, 5.078, 19.264], [2.973, 0.034, 20.886], [5.375, 8.782, 22.9], [10.069, 3.598, 17.06], [9.479, 3.532, 22.475], [6.594, 8.097, 12.104], [1.56, 5.287, 21.372], [1.564, 1.759, 19.291], [10.012, 0.202, 14.863], [4.726, 4.14, 17.989], [1.564, 1.785, 21.371], [0.443, 7.036, 21.082], [7.234, 5.466, 19.177], [6.814, 1.783, 21.38], [3.988, 1.712, 18.16], [9.411, 1.414, 18.609], [5.772, 2.478, 17.572], [8.294, 7.159, 18.766], [5.699, 3.534, 21.087], [0.884, 0.394, 17.023], [1.563, 8.785, 21.37], [0.448, 0.035, 21.081], [0.125, 5.284, 22.897], [5.372, 5.284, 22.9], [10.101, 4.827, 13.992], [2.917, 3.357, 18.53], [9.477, 7.034, 22.474], [8.225, 0.027, 20.894], [8.308, 0.336, 16.589], [7.482, 3.604, 17.365], [6.055, 0.098, 17.349], [7.728, 0.058, 18.626], [2.971, 3.535, 20.89], [9.482, 0.031, 22.473], [8.185, 5.286, 22.848], [8.188, 1.785, 22.849], [6.37, 0.228, 15.391], [2.931, 5.289, 22.843], [5.985, 2.122, 15.584], [7.931, 7.527, 16.805], [6.812, 8.784, 21.377], [2.967, 7.043, 20.888], [0.446, 3.536, 21.082], [2.935, 1.786, 22.843], [4.224, 7.035, 22.472], [5.375, 1.783, 22.9], [1.723, 6.818, 18.419], [7.727, 9.222, 14.601], [8.185, 8.783, 22.85], [8.298, 8.086, 13.006], [3.075, 9.559, 13.495], [1.774, 0.683, 13.368], [0.733, 7.704, 10.832], [4.016, 9.627, 18.478], [7.892, 6.28, 13.833], [4.293, 7.309, 13.107], [5.49, 6.075, 16.35], [0.879, 6.478, 16.554], [8.258, 4.442, 11.909]]}, "structure_after_r2SCAN": {"cell_angstrom": [10.5, 10.5, 28.0], "elements": "O Si Si Si O O O Si O O O Si Si O Si O Si Si Si O Si O O Si O O O Si Si O O O O O Si O O Si O O Si O O O O Si O O Si O O O O Si O Si O O O Si Si O O Si O O O O O O O O Hf O O Hf O O O O Hf O O Hf Hf O Hf O O O Hf O Hf O O O O O Hf O Hf O O O Hf O O Hf O O Hf Hf O O Hf O O O O Hf Hf O O O O Hf O Hf O O Hf O O O Hf O O O Hf O Hf O O Hf Dy O Dy Ra O O Ra O O", "tags": "111000111110010001101110010110011100010110000011001010110000011100100001212122111212211222111112212121112212111121222211221111222212112222221121111111111", "positions_angstrom": [[9.62, 6.7, 12.014], [3.547, 5.5, 10.575], [6.58, 7.117, 9.058], [1.159, 3.825, 5.888], [6.919, 7.622, 5.904], [6.469, 1.469, 6.126], [9.769, 4.393, 9.83], [8.152, 4.413, 10.293], [9.832, 1.477, 12.627], [7.789, 0.739, 11.109], [1.962, 7.744, 12.548], [8.874, 3.632, 6.214], [10.361, 4.846, 8.389], [2.256, 8.692, 15.196], [3.841, 4.795, 5.692], [1.033, 4.197, 7.475], [7.846, 0.888, 6.803], [7.138, 1.353, 9.763], [4.787, 9.785, 9.777], [4.77, 3.497, 5.293], [9.04, 5.455, 12.967], [9.527, 9.387, 11.843], [0.581, 2.568, 14.78], [8.081, 8.376, 6.788], [1.217, 0.791, 8.125], [4.916, 10.105, 14.55], [1.856, 8.238, 7.306], [1.281, 7.461, 15.113], [0.718, 10.409, 9.38], [8.982, 2.022, 6.507], [10.392, 9.069, 8.758], [3.974, 4.135, 9.756], [5.709, 8.401, 9.732], [3.131, 5.184, 12.157], [2.26, 1.358, 7.022], [3.602, 4.779, 7.291], [3.718, 9.927, 8.516], [9.352, 0.462, 11.471], [2.317, 4.683, 5.1], [7.399, 2.997, 9.846], [5.145, 7.816, 11.652], [7.567, 8.204, 8.347], [1.594, 2.268, 5.874], [10.159, 4.002, 5.262], [4.715, 6.122, 5.371], [6.066, 3.047, 6.176], [4.921, 6.418, 10.773], [5.597, 0.709, 9.803], [0.318, 7.854, 7.782], [0.245, 6.421, 8.555], [10.279, 7.93, 14.611], [8.157, 9.908, 6.247], [4.289, 9.276, 11.313], [4.162, 3.597, 8.234], [10.133, 0.848, 10.104], [2.904, 6.529, 13.03], [7.372, 3.883, 5.652], [3.384, 2.216, 7.835], [7.768, 0.681, 8.388], [3.17, 9.232, 7.139], [5.41, 7.195, 6.38], [2.356, 6.383, 10.025], [7.404, 5.835, 9.722], [0.468, 1.242, 13.785], [5.585, 6.609, 7.896], [2.811, 0.039, 6.246], [1.677, 9.676, 10.402], [9.612, 7.793, 6.661], [8.996, 4.578, 7.536], [4.389, 8.449, 6.448], [5.712, 3.369, 7.748], [2.156, 6.131, 14.438], [4.464, 0.176, 22.435], [1.668, 8.9, 19.148], [5.936, 0.177, 21.05], [0.717, 0.234, 18.826], [3.171, 8.934, 22.807], [8.456, 7.176, 20.855], [2.4, 3.922, 16.636], [7.16, 8.908, 19.238], [9.256, 9.065, 15.993], [8.459, 3.676, 20.856], [9.622, 9.278, 18.154], [4.464, 3.677, 22.437], [7.048, 5.43, 21.341], [3.557, 7.183, 17.593], [0.856, 4.477, 15.599], [5.931, 7.178, 21.047], [0.365, 1.926, 22.858], [0.364, 8.928, 22.86], [10.103, 1.695, 16.448], [9.913, 5.903, 18.623], [8.864, 4.128, 18.67], [7.035, 1.881, 19.21], [2.055, 5.228, 19.215], [3.21, 0.178, 20.849], [5.612, 8.926, 22.863], [10.18, 3.71, 16.995], [9.716, 3.676, 22.438], [6.654, 8.127, 12.07], [1.797, 5.431, 21.336], [1.73, 1.923, 19.272], [10.236, 0.245, 14.85], [4.867, 4.21, 17.971], [1.801, 1.929, 21.334], [0.68, 7.18, 21.045], [7.406, 5.61, 19.129], [7.051, 1.927, 21.343], [4.134, 1.782, 18.174], [9.607, 1.52, 18.541], [5.891, 2.533, 17.57], [8.491, 7.272, 18.731], [5.936, 3.678, 21.05], [1.12, 0.62, 16.99], [1.8, 8.929, 21.333], [0.685, 0.178, 21.044], [0.362, 5.428, 22.86], [5.609, 5.428, 22.863], [10.155, 4.878, 13.945], [3.067, 3.464, 18.483], [9.714, 7.178, 22.437], [8.462, 0.171, 20.857], [8.46, 0.465, 16.514], [7.584, 3.75, 17.304], [6.229, 0.204, 17.316], [7.924, 0.184, 18.57], [3.208, 3.679, 20.853], [9.718, 0.175, 22.436], [8.422, 5.43, 22.811], [8.425, 1.929, 22.812], [6.456, 0.357, 15.351], [3.168, 5.433, 22.806], [6.063, 2.234, 15.566], [8.08, 7.64, 16.781], [7.049, 8.927, 21.34], [3.204, 7.187, 20.851], [0.683, 3.68, 21.045], [3.172, 1.93, 22.806], [4.461, 7.179, 22.436], [5.612, 1.927, 22.863], [1.863, 6.946, 18.326], [7.829, 9.337, 14.554], [8.422, 8.927, 22.813], [8.355, 8.118, 13.025], [3.145, 9.667, 13.471], [1.867, 0.81, 13.213], [0.746, 7.707, 10.816], [4.314, 9.591, 18.592], [7.917, 6.299, 13.803], [4.351, 7.352, 13.092], [5.798, 5.983, 16.309], [0.913, 6.611, 16.482], [8.264, 4.45, 11.906]]}, "notes_on_the_results": {"known_limit": "Where our DFT code holds a lanthanide's 4f shell in the core, it uses pslibrary's PAW files with an added f projector. That projector was set by agreement with VASP, so a repeat in VASP isn't wholly independent. "}, "run_times": ["melt and quench of 2 cells with the learned potential PET-MAD, 64 runs (153 atoms): 2,595 to 5,361 s each on 4 vCPUs (AMD EPYC, Intel Xeon).", "r²SCAN relaxation in our DFT code, 128 runs (153 atoms): 208 to 2,687 s each on 16 vCPUs (AMD EPYC, Intel Xeon).", "HSE06 single point in our DFT code, 4 runs (153 atoms): 413 to 945 s each on 16 vCPUs (AMD EPYC, Intel Xeon)."]}